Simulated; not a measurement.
{"formula": "Ca2AlRuO6", "space_group": "C2/m", "property": "lattice thermal conductivity", "of": {"temperature_K": 300}, "method": {"name": "harmonic phonons by finite displacements in r²SCAN", "program": "Our DFT code for the forces and phonopy 4.13 for the interpolation, with our own scripts for the force constants and sums", "known_error": "In our tests of r²SCAN, 11 of 136 crystals with a measured structure had an imaginary mode, and in 7 crystals whose lowest mode was at 20i to 73i cm⁻¹, VASP's lay within 9 cm⁻¹ of it."}, "notes": ["The modes are counted in a larger cell than the crystal's primitive one, and each wave holds several of the crystal's own. So Γ, the zone's boundary and a wave that doubles the cell are here the larger cell's, and no frequency counts as the crystal's value at one of those.", "The remaining notes are on the crystal's structure and ground state.", "r²SCAN can choose the wrong magnetic order, or give one to a crystal that really has none."], "caution": "Some of these results are doubtful; see the notes after them.", "values": {"conductivity_W_per_m_K": null}, "structure": {"cell": {"a": 9.217, "b": 5.326, "c": 5.368, "beta": 125.58}, "sites": [["Ca", "4i", 0.2506, 0, 0.76], ["Al", "2a", 0, 0, 0], ["Ru", "2d", 0, 0.5, 0.5], ["O", "4i", 0.2467, 0, 0.3251], ["O", "8j", 0.0424, 0.2467, 0.7958]], "relaxed_in": "r²SCAN", "starting_structure": "a calculated one from the Alexandria database"}, "ground_state": {"method": "r²SCAN", "program": "our DFT code", "energy_above_hull_meV_per_atom": 0, "magnetic_order": "antiferromagnetic"}, "notes_on_the_results": {"notes": ["No conductivity was calculated, since the Boltzmann equation needs every phonon to be real.", "There are imaginary modes at 2 of the 8 wavevectors that were calculated. The lowest calculated mode is 109i cm⁻¹ at Γ. It has 65% of its kinetic energy on O and 35% on Ca. O moves furthest. So the crystal would distort at 0 K, unless zero-point motion prevents it. Heat can make such a structure stable, which harmonic phonons can't show.", "The remaining notes are on the crystal's structure and ground state.", "In rougher runs, whose k-points may differ, another magnetic order lies only 1.7 meV per Ru above the one that is given, and has a gap in r²SCAN that is about 0.4 eV narrower.", "Without a U, the gap in r²SCAN of a compound with moments on an open d shell can be several times too narrow.", "The ground state leaves out spin–orbit coupling, which is strong on Ru, and can change or remove the moments, and with them the order and any gap."]}, "run_times": {"this_property": ["Our DFT code, r²SCAN single point, 139 runs (spin-polarised): from 22 s (40 atoms, 4×4×4 k-mesh) to 2.1 min (80 atoms, 32 k-points) on 16 vCPUs, summing to 2.2 h.", "Our DFT code, PBEsol+U single point, 2 runs (40 atoms, spin-polarised): 11 s (3×3×3 k-mesh) and 26 s (100 k-points) on 16 vCPUs.", "Our DFT code, PBEsol+U relaxation (40 atoms, 3×3×3 k-mesh, spin-polarised, 6 steps): 19 s on 16 vCPUs (AMD EPYC).", "Our DFT code, PBEsol+U single point with band energies, 2 runs (40 atoms, 100 k-points, spin-polarised): 47 s (bands at 44 k-points) and 50 s (bands at 31 k-points) on 16 vCPUs (AMD EPYC).", "Our DFT code, PBEsol+U DFPT permittivity and Born charges with their ground state (40 atoms, 60 k-points, further k-points of its own for the field's response, spin-polarised): 2.0 min on 16 vCPUs (AMD EPYC).", "phonopy, phonon spectrum and thermal properties from given force constants (20 atoms): 7 s on 4 vCPUs (AMD EPYC).", "phonopy, phonon density of states from given force constants (20 atoms): 3 s on 4 vCPUs (AMD EPYC).", "Together these used 37 vCPU-hours."]}}